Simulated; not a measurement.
{"formula": "Yb2ZnS4", "space_group": "Pnma", "property": "orbital make-up of the electronic states", "method": {"name": "r²SCAN, with Löwdin's projections of the states", "program": "our DFT code", "known_error": "In our tests on 61 crystals, our DFT code and VASP agreed within 0.05 eV on a centre and 1 point on a share nine times in ten, but another choice of orbitals often changes a share by 10 to 60% of itself, and typically moves a centre by 0.1 eV, or by 0.3 for an early metal's d and 0.7 for a metal's p."}, "notes": ["Our DFT code projects the states on free atoms' orbitals, made orthogonal by Löwdin's method, and our own script averages over energy, so counts and shares are approximate.", "A shell's centre is the mean energy of the middle 80% of its filled states, over all its element's atoms, and its marks are the means around their 10% and 90% points. Its count includes its share of the bonds, so a formally empty shell has one too.", "In our tests against measurement (in arXiv:1505.05245 and arXiv:2007.11150), r²SCAN put the d states of Zn and Cd 1.6 to 3.2 eV too high.", "Energies are from the Fermi level, and states are counted down to −12 eV, or −17 for Yb 5d, Zn 3d and S 3p. A shell may have gaps between its marks, so its centre is a mean and needn't be a level. Weight in a distant band can pull a mark far out, and the centre too.", "Densities of states are of both spins, and are converged to about 5%, except beside narrow peaks and in dips. Those at the Fermi level are averaged over about 0.1 eV, so beside a steep edge they take in its tail.", "The rest of the states lies in shells that aren't named, such as most elements' outer s, or in no orbital, as between the atoms. Most metals' empty p shells aren't projected on, so their neighbours' counts and shares take in part of that weight.", "The d shell of Yb is wide enough to take in part of the neighbours' states, so its weight in the filled states and at the Fermi level can be too high.", "These states are calculated without spin–orbit coupling, which would split Yb 4f.", "The remaining notes are on the crystal's structure and ground state.", "r²SCAN binds trivalent Yb too weakly, by about 0.6 eV for each Yb atom beyond its usual error, and divalent YbCl₂ by 0.4, in our tests against measurement. It also puts Yb's filled 4f levels too high, which narrows the gap of a compound of divalent Yb or closes it.", "r²SCAN can give a metal moments that are too large, or that the real one lacks, and can choose the wrong order."], "caution": "Some of these results are doubtful; see the notes after them.", "values": {"filled_shells": {"Yb 5d": {"electrons_per_atom": 1.9, "centre_eV": null, "lower_mark_eV": null, "upper_mark_eV": -1.1}, "Yb 4f": {"electrons_per_atom": 13.3, "centre_eV": -1.63, "lower_mark_eV": -2.4, "upper_mark_eV": -0.8}, "Zn 3d": {"electrons_per_atom": 10.0, "centre_eV": -5.99, "lower_mark_eV": -6.1, "upper_mark_eV": -5.4}, "S 3p": {"electrons_per_atom": 4.8, "centre_eV": -1.86, "lower_mark_eV": -3.7, "upper_mark_eV": -0.5}}, "states_at_the_fermi_level_per_eV_per_atom": 0.3, "mean_states_per_eV_per_atom_in_ranges_from_the_fermi_level": {"−1.5 to 0 eV": 1.64, "−0.3 to 0 eV": 0.41, "0 to 0.3 eV": 0.83, "0 to 1.5 eV": 0.19}, "shares_at_the_fermi_level_percent": {"Yb 4f": 74, "S 3p": 23, "Yb 5d": 1, "the rest": 1}, "states_at_the_fermi_level_per_eV_per_atom_of_its_element": {"Yb 5d": 0.014, "Yb 4f": 0.77, "Zn 3d": 0.01, "S 3p": 0.12}}, "structure": {"cell": {"a": 13.395, "b": 7.806, "c": 6.219}, "sites": [["Yb", "4a", 0, 0, 0], ["Yb", "4c", 0.2341, 0.25, 0.4947], ["Zn", "4c", 0.4064, 0.25, 0.91], ["S", "4c", 0.0685, 0.25, 0.7399], ["S", "4c", 0.4095, 0.25, 0.2756], ["S", "8d", 0.168, 0.5133, 0.2422]], "relaxed_in": "r²SCAN", "starting_structure": "a calculated one from the Materials Project"}, "ground_state": {"method": "r²SCAN", "program": "our DFT code", "energy_above_hull_meV_per_atom": 63, "magnetic_order": "antiferromagnetic", "kind_of_order_is_decided_in_this_method": false}, "notes_on_the_results": {"notes": ["Part of Yb 5d lies far down, among the s bands, which pull its lower mark down to −11.9 eV, and can pull its centre too, which comes out at −4.62 eV, so neither is given as a value.", "Averaged over about 0.1 eV, the curve that gives the ranges' means has 0.486 at its own Fermi level, so the figures at the Fermi level depend much on how the states are smeared and sampled.", "Within 1.5 eV of the Fermi level the density of states, per eV and atom and averaged over about 0.1 eV, is highest (3.48) at −0.95 eV. It stays above half of that from −1.13 to −0.73 eV. Within 1.5 eV of the Fermi level it is lowest (0.000) at the upper end of that range.", "The remaining notes are on the crystal's structure and ground state.", "Learned potentials relaxed some other structures of this formula and put them higher, and DFT didn't calculate them, so one may still be lower.", "The magnetic order is undecided, since the lowest states are too close to rank with confidence.", "With an open 4f shell on Yb, the crystal may really have a gap: in our tests r²SCAN left none in NaYbS₂, to which HSE06 gave 2.2 eV.", "Spin–orbit coupling takes the ground state's density of states at the Fermi level from 0.30 to 0.40 per eV per atom."]}, "run_times": {"this_property": ["Our DFT code, r²SCAN single point with density of states, with its SCF unconverged (28 atoms, 90 k-points, 495-point k-mesh for the density of states, spin-polarised): 7.0 min on 16 vCPUs (AMD EPYC).", "Our DFT code, r²SCAN single point with density of states (28 atoms, 90 k-points, 495-point k-mesh for the density of states, spin-polarised): 22 min on 32 vCPUs (AMD EPYC).", "Together these used 14 vCPU-hours."]}}